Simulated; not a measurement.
{"formula": "Sc2Ti3Zn2", "space_group": "R3m", "property": "magnetocrystalline anisotropy and orbital moments", "method": {"name": "r²SCAN with spin–orbit coupling, in the projected form, by second variation, summed by tetrahedra", "program": "dft", "known_error": "On 20 ferromagnetic metals in our tests, given their measured structures and orders, it had the measured easy direction for 16 and the anisotropy constant within a factor of two for 10, but another order can reverse its sign. r²SCAN has no unique form for spins that can tilt. On 60 random magnets with small cells, in the DFT code but with smearing, older PAW data and coarser k-meshes, the spin–orbit part in its multicollinear form, which we trust less, differed from the projected form's by a median of 21%, and had the other sign for 6. In the projected form, second variation came within 10% of self-consistent runs for 56 of the 58 of those that had both."}, "notes": ["In the calculated order, spins are opposed in all of the Ti1–Ti3 pairs at 2.67 Å and in none of the Ti2–Ti3 pairs at 2.94 Å. An element's sites are numbered as they come in the structure. The real crystal's pattern can be another.", "The anisotropy is for 0 K, and includes the dipolar energy. We haven't tested the orbital moments against measurements."], "caution": "The crystal's structure or ground state is in some doubt; see the notes after the results.", "values": {"anisotropy_constant_MJ_per_m3": 0.0032, "anisotropy_energy_meV_per_magnetic_atom": 0.0008, "easy_axis": "c", "direction_is_clear_of_the_k_point_error": false, "orbital_moments_μB": {"spins along c": {"Ti1": -0.006, "Ti2": -0.005, "Ti3": -0.005}, "spins along a": {"Ti1": -0.005, "Ti2": -0.003, "Ti3": -0.004}}}, "structure": {"cell": {"a": 4.611, "c": 20.491}, "sites": [["Sc", "3a", 0, 0, 0], ["Sc", "3a", 0, 0, 0.4344], ["Ti", "3a", 0, 0, 0.1698], ["Ti", "3a", 0, 0, 0.5744], ["Ti", "3a", 0, 0, 0.8465], ["Zn", "3a", 0, 0, 0.2954], ["Zn", "3a", 0, 0, 0.7129]], "relaxed_in": "r²SCAN", "starting_structure": "a calculated one from the Open Quantum Materials Database"}, "ground_state": {"method": "r²SCAN", "program": "dft", "energy_above_hull_meV_per_atom": 78, "magnetic_order": "ferrimagnetic", "kind_of_order_is_decided_in_this_method": false}, "notes_on_the_results": {"notes": ["Spin–orbit coupling is added to the collinear state by second variation. In r²SCAN the spin moments within atomic spheres are Sc1 0.03, Ti1 −0.33, Ti2 0.19, Ti3 0.26 μB.", "The easy axis comes out as c. Spins at right angles to it, along a, cost 0.0008 meV per magnetic atom more, so K = 0.0032 MJ/m³, to within about 0.0065 from the k-points and how they are summed. K is too near its error, so which direction is easier isn't settled.", "In meV per magnetic atom, the energy along a less that along c is made of +0.0003 from spin–orbit coupling in second variation with smearing, +0.0001 from removing the smearing and +0.0004 from the dipolar fields between the atoms (without a sample's shape). Half the change in each element's spin–orbit energy is Sc −0.0001, Ti +0.0009, Zn −0.0005. That splits what two elements cause together equally between them, and would add up to the first part if second order were exact.", "Orbital moments are means over a site's atoms, projected on orthogonalised (Löwdin) atomic orbitals, in second variation, and positive where parallel to the atom's spin.", "The dipolar part is summed over the spin density of the run without spin–orbit coupling. It leaves out each atom's field on itself, taking an atom to be all the points that lie nearest to it. With touching spheres as the atoms, it would be +0.0005 meV per magnetic atom, in place of +0.0004.", "In its projected form, r²SCAN sees the spin density only along the direction that is being tested, so a tilt of the spins away from that direction has no exchange field.", "The finest k-mesh has 2,560 points. The directions' energies are summed on it by tetrahedra, which have no smearing but converge more slowly with the k-mesh. The density, the spin and orbital moments and the elements' shares have a Gaussian smearing of 0.1 eV. The PAW data and the cutoff, of 396 eV, are the defaults of the DFT code.", "The remaining notes are on the crystal's structure and ground state.", "DFT often gives a metal weak moments that the real one lacks, so this one's may not be real."]}, "run_times": {"this_property": ["r²SCAN single point (7 atoms, 320 k-points, spin-polarised): 19 s on 4 vCPUs (Intel Xeon).", "NumPy and SciPy, dipolar sum over the spin density: 2 s on 4 vCPUs (Intel Xeon).", "r²SCAN single point with force-theorem magnetic anisotropy, continued from the converged state (7 atoms, 320 k-points, 2,560-point k-mesh for the non-self-consistent bands, spin-polarised): 95 s on 4 vCPUs (Intel Xeon).", "Together these used 7.7 vCPU-minutes."]}}